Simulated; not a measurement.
{"formula": "C19H18N2O", "space_group": "P-1", "property": "orbital make-up of the electronic states", "method": {"name": "r²SCAN+rVV10, with Löwdin's projections of the states", "program": "our DFT code", "known_error": "In our tests on 61 crystals, our DFT code and VASP agreed within 0.05 eV on a centre and 1 point on a share nine times in ten, but another choice of orbitals often changes a share by 10 to 60% of itself, and typically moves a centre by 0.1 eV, or by 0.3 for an early metal's d and 0.7 for a metal's p."}, "notes": ["Our DFT code projects the states on free atoms' orbitals, made orthogonal by Löwdin's method, and our own script averages over energy, so counts and shares are approximate.", "A shell's centre is the mean energy of the middle 80% of its filled states, over all its element's atoms, and its marks are the means around their 10% and 90% points. Its count includes its share of the bonds, so a formally empty shell has one too.", "Energies are from the valence-band top, and states are counted down to −12 eV. A shell may have gaps between its marks, so its centre is a mean and needn't be a level. Weight in a distant band can pull a mark far out, and the centre too.", "The shares of the highest filled and the lowest empty state are means over any states that are degenerate with them. Those within 0.3 eV can differ, since a flatter band nearby can outweigh that state.", "The rest of the states lies in shells that aren't named, such as most elements' outer s, or in no orbital, as between the atoms.", "The remaining notes are on the crystal's structure and ground state.", "In a crystal of molecules, the gap in r²SCAN+rVV10 was typically 35 to 45% narrower than by G₀W₀ in our tests."], "caution": "Some of these results are doubtful; see the notes after them.", "structure": {"cell": {"a": 7.336, "b": 9.917, "c": 10.587, "alpha": 88.03, "beta": 73.78, "gamma": 77.16}, "sites": [["C", "2i", 0.0085, 0.1827, 0.1035], ["C", "2i", 0.0376, 0.4581, 0.3313], ["C", "2i", 0.079, 0.2901, 0.0104], ["C", "2i", 0.1388, 0.33, 0.3699], ["C", "2i", 0.1442, 0.5488, 0.2549], ["C", "2i", 0.1475, 0.7315, 0.521], ["C", "2i", 0.1681, 0.5133, 0.6282], ["C", "2i", 0.1871, 1.001, 0.7402], ["C", "2i", 0.2477, 0.9373, 0.8459], ["C", "2i", 0.246, 0.8311, 0.4402], ["C", "2i", 0.2597, 0.608, 0.5558], ["C", "2i", 0.2956, 0.0851, 0.6595], ["C", "2i", 0.3444, 0.2987, 0.3298], ["C", "2i", 0.3448, 0.5152, 0.214], ["C", "2i", 0.4176, 0.9591, 0.8691], ["C", "2i", 0.4431, 0.3879, 0.2526], ["C", "2i", 0.4608, 0.6101, 0.1329], ["C", "2i", 0.4693, 0.1036, 0.6792], ["C", "2i", 0.4722, 0.9598, 0.2136], ["H", "2i", 0.0386, 0.6191, 0.9856], ["H", "2i", 0.0411, 0.7774, 0.7946], ["H", "2i", 0.065, 0.6466, 0.228], ["H", "2i", 0.056, 0.9864, 0.7202], ["H", "2i", 0.1373, 0.2485, 0.9094], ["H", "2i", 0.1245, 0.0897, 0.0963], ["H", "2i", 0.1521, 0.9247, 0.4154], ["H", "2i", 0.1944, 0.3227, 0.0395], ["H", "2i", 0.2511, 0.4164, 0.654], ["H", "2i", 0.2466, 0.1353, 0.5784], ["H", "2i", 0.3721, 0.6881, 0.0863], ["H", "2i", 0.3411, 0.9427, 0.1944], ["H", "2i", 0.421, 0.203, 0.3612], ["H", "2i", 0.4161, 0.5936, 0.5238], ["H", "2i", 0.3991, 0.6387, 0.7801], ["H", "2i", 0.4632, 0.9084, 0.9511], ["H", "2i", 0.417, 0.4479, 0.9439], ["H", "2i", 0.5222, 0.6637, 0.1939], ["O", "2i", 0.1515, 0.8534, 0.9299], ["N", "2i", 0.0454, 0.2373, 0.4431], ["N", "2i", 0.4319, 0.8085, 0.4046]], "relaxed_in": "r²SCAN+rVV10", "starting_structure": "a measured one from the Crystallography Open Database"}, "values": {"filled_shells": {"C 2p": {"electrons_per_atom": 2.8, "centre_eV": -5.14, "lower_mark_eV": -9.6, "upper_mark_eV": -1.4}, "H 1s": {"electrons_per_atom": 0.7, "centre_eV": -5.83, "lower_mark_eV": -10.3, "upper_mark_eV": -3.0}, "O 2p": {"electrons_per_atom": 4.4, "centre_eV": -4.95, "lower_mark_eV": -9.5, "upper_mark_eV": -1.4}, "N 2p": {"electrons_per_atom": 3.5, "centre_eV": -3.73, "lower_mark_eV": -8.9, "upper_mark_eV": -0.9}}, "shares_within_0.3_eV_of_the_valence_band_top_percent": {"C 2p": 67, "O 2p": 14, "N 2p": 13, "H 1s": 3, "the rest": 3}, "shares_within_0.3_eV_of_the_conduction_band_bottom_percent": {"C 2p": 63, "N 2p": 32, "O 2p": 1, "H 1s": 1, "the rest": 3}, "shares_of_the_highest_filled_state_percent": {"C 2p": 67, "N 2p": 14, "O 2p": 14, "H 1s": 3, "the rest": 3}, "shares_of_the_lowest_empty_state_percent": {"C 2p": 64, "N 2p": 31, "H 1s": 1, "O 2p": 1, "the rest": 3}}, "ground_state": {"method": "r²SCAN+rVV10", "program": "our DFT code", "energy_above_hull_meV_per_atom": 178, "magnetic_order": "none"}, "notes_on_the_results": {"notes": ["What a shell has below the lowest energy that is counted, as in the 2s bands of N, O and F, is left out, so its count can be short. That limit may run through a band here, so the marks and centres of H 1s may depend on it.", "The remaining notes are on the crystal's structure and ground state.", "Its volume ends 8% smaller than in the measured structure from which it began. The calculation leaves out thermal and zero-point expansion."]}, "run_times": {"this_property": ["Our DFT code, r²SCAN+rVV10 single point with density of states (80 atoms, 36 k-points, 288-point k-mesh for the density of states): 2.3 min on 16 vCPUs (AMD EPYC)."]}}